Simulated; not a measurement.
{"subject": "A step of wet etching: the Si–O bond of SiF₃–OSiH₃, attacked in water by F⁻, with 6 further water molecules", "context": "The cluster is a free molecule that stands for one site of SiO₂, with no lattice to hold it. The etchant is met in ammonium fluoride and buffered HF. Clusters and etchants are crossed systematically, so this needn't be a workable etch, and one step's rate isn't a film's etch rate.", "cluster_smiles": "F[Si:1](F)(F)[O:2][SiH3]", "etchant_smiles": "[F-:3]", "numbered_atoms": "1 is the centre, 2 leaves it, and 3 or an atom like it attacks. Protons on N, O, S and halogens are free to move, so the names are of the starting forms.", "total_charge": -1, "method": {"search": "A learned potential (OrbMol-v2), with a correction for the solvent that we fitted to DFT, searched at random for the complexes, intermediates and saddles, with protons passing directly or by way of the other molecules. It kept only paths on which the named etchant breaks the named bond, though a water may bind the centre too, and which leave the cluster's other bonds whole. So an attack by another of the molecules, on another bond or on a capping group may be faster. Most of that search ran on a quicker network that we taught to copy the potential, which then refined the lowest. All structures are closed shells, so no path by way of radicals, or of the solid's own electrons and holes, was searched.", "structures_and_vibrations": "B3LYP-D4 in PySCF, in a C-PCM continuum of water with SMD's radii (but at least 2 Å for metals), then converged the lowest candidates, followed each saddle downhill to both its ends by relaxations in short steps, and gave the vibrations, by differences of its forces. Its basis is def2-SVP on H to F, and def2-TZVP on heavier atoms without the main groups' f functions, with diffuse functions on N, chalcogens and halogens. Every structure, vibration and energy here is from DFT or beyond. ", "energies": "Final energies are single points by PySCF, in the def2-TZVPD basis with density fitting, in SMD's continuum of water at 25 °C, with SMD18's radii for Br and I and at least 2 Å for each metal. Elements past Kr have def2's scalar-relativistic core potentials, and there is no other relativity, no spin–orbit coupling and no counterpoise correction. The second continuum is C-PCM, with 1.2 times the van der Waals radii (1.32 Å for H, and at least 2.4 Å for metals) and no surface tensions. The values in a vacuum are on the same structures. There most ions with two or more negative charges don't bind their last electrons, which only the basis holds in. CCSD(T) is a composite estimate of its basis limit in a vacuum, with ωB97M-V's solvation energy added: Hartree–Fock in quadruple zeta, MP2's correlation extrapolated from triple and quadruple zeta (both by PySCF), and Psi4's DLPNO-CCSD(T) less its local MP2 in triple zeta, with its normal cut-offs, but for a tight one on pairs and looser ones on triples. The bases are jun-cc-pV(n+d)Z for H, B to F and Al to Cl, cc-pwCVnZ for the d block, and aug-cc-pwCVnZ less its highest diffuse shell for the heavier p block, with core potentials from Cu on. The d block's outer cores and the heavier p block's d shells are correlated, and other cores are frozen. On 14 small reactions of ours, the local approximation was 0.014 eV (0.6% of their mean size) from canonical CCSD(T) on average, and at most 0.04 eV (3%), and bound every complex a little too weakly.", "charges_and_bond_orders": "Charges, Wiberg's bond orders (both in intrinsic atomic orbitals) and frontier levels are ωB97M-V's in SMD. Atoms are numbered by their lines in that point's own structure, and angles are in degrees.", "free_energies": "A free energy adds to each method's energy the zero-point and thermal terms of a rigid rotor and harmonic oscillator, with Grimme's free-rotor entropy for soft modes, at 1 mol/L. Each state is the lowest arrangement that was found for it, with no symmetry number or entropy of conformers, so values are for one bond. Changes of conformer and of hydrogen bonds, the moves of protons away from an intermediate's centre or within the reactants' and products' complexes, and a metal's uptake of water are all taken to be fast.", "barriers_and_rates": "The barrier is the largest rise in free energy along the path, from the separate reactants, their complex, or any intermediate that is reached before that rise's top. B3LYP-D4, with estimated thermal terms, judges which minima off the path are so reached. But where such a minimum seemed deep enough to raise the barrier, and its way in lay within about 30 kJ/mol of that top, ωB97M-V at 25 °C settles it for all methods. Every method's barrier is along the path that is lowest by ωB97M-V, which needn't be its own lowest. Rates are Eyring's, with no tunnelling or recrossing. The continuum is that of pure water at 25 °C at every temperature, which is a rough stand-in for a hot or concentrated bath, and its own entropy is counted in the energy. Bringing molecules together costs a gas's entropy here, so a barrier from the separate reactants probably grows too fast with temperature, by roughly 15 kJ/mol in 100 K, and these rates give no reliable activation energy."}, "known_errors": "These calculations missed their check against measurements, in every method. On 31 measured rates of molecules in water, ωB97M-V's barriers are 13 kJ/mol (17%) off on average, which is over a hundredfold in rate. It orders 49 of 53 clearly different pairs of molecules' rates rightly, but its differences are about as far off as the measured ones are large. Against 19 etch rates of Si, Ge and their compounds, each taken as one site's barrier, it's 27 kJ/mol (30%) off, and orders only 16 of 21 clear pairs rightly, so it doesn't predict selectivities. Its 22 activation energies are 30 kJ/mol (51%) too low on average. No molecule tested an oxidation, fluoride's attack on Si, or any bond of Si or Ge but Si–O, and nothing tested HfO₂, ZrO₂, a low-k film or any III–V compound but AlN. For Si–O bonds, ωB97M-V's barriers are 13 kJ/mol (19%) too high on average for four methylsiloxanes with H₃O⁺ and OH⁻, but 30 (30%) too low against six etch rates of silica. In our own tests, three new searches in place of the one, with an earlier and less thorough way of following them up, moved 102 barriers by 4 kJ/mol (6%) on average, 13 of them by over 10, and by at most 26. Converging and vibrating the structures again in a triple-zeta basis on every atom moved 21 smaller cases' barriers by 1.2 kJ/mol (1.4%) on average, and by at most 4. The forces leave out the grid's response. Adding it, on a finer grid, moved 34 structures' free energies by 0.3 kJ/mol on average (0.4% of a typical barrier), and by at most 3.", "separate_reactants": {"about": "The zero of every level is the cluster alone at 1 mol/L, and the etchant together with its waters at 1 mol/L, each in the continuum. The etchant's waters are arranged as in a further search, for forms with fewer hydrogen bonds, whose softer vibrations lower the free energy. ", "cluster": {"centre": "Si2", "centre's_charge": 2.16, "centre's_neighbours": [{"atoms": "Si2–O5", "group": "O(Si), which leaves", "length_ang": 1.569, "bond_order": 0.81, "charge": -1.02, "hydrogen_bonds_accepted": 0}, {"atoms": "Si2–F1", "group": "F", "length_ang": 1.585, "bond_order": 0.66, "charge": -0.57, "hydrogen_bonds_accepted": 0, "angle_from_the_leaving_atom": 112}, {"atoms": "Si2–F3", "group": "F", "length_ang": 1.586, "bond_order": 0.66, "charge": -0.57, "hydrogen_bonds_accepted": 0, "angle_from_the_leaving_atom": 112}, {"atoms": "Si2–F4", "group": "F", "length_ang": 1.586, "bond_order": 0.66, "charge": -0.57, "hydrogen_bonds_accepted": 0, "angle_from_the_leaving_atom": 112}], "highest_filled_eV": -11.712, "lowest_empty_eV": 0.612}, "etchant_with_its_waters": {"molecules": "F⁻ + 6 H₂O", "highest_filled_eV": -11.14, "imaginary_modes_counted_as_real_per_cm": ["4i"]}}, "mechanism": "associative: the centre takes a new group, and the bond breaks afterwards", "lowest_path_found": [{"point": "held point 1", "what": "No lower saddle was found for this part, in which Si2–F7 forms. In its place this is the structure relaxed with Si2–F7 held apart, from which DFT falls to the bonded side when it's let go.", "force_left_on_that_bond_eV_per_ang": 0.11, "free_energy_at_25_C_kJ_per_mol": {"ωB97M-V": 34.2, "PBE0-D3(BJ)": 35.5, "r²SCAN-D4": 29.3, "LC-ωPBE-D3(BJ)": 38.6, "ωB97M-V in C-PCM": 36.2}, "energy_without_thermal_terms_by_ωB97M-V_kJ_per_mol": -37.0, "centre": "Si2", "centre's_charge": 2.13, "centre's_neighbours": [{"atoms": "Si2–O5", "group": "O(Si), which leaves", "length_ang": 1.573, "bond_order": 0.81, "charge": -1.01, "hydrogen_bonds_accepted": 0}, {"atoms": "Si2–F1", "group": "F", "length_ang": 1.585, "bond_order": 0.66, "charge": -0.57, "hydrogen_bonds_accepted": 0, "angle_from_the_leaving_atom": 114}, {"atoms": "Si2–F3", "group": "F", "length_ang": 1.588, "bond_order": 0.66, "charge": -0.57, "hydrogen_bonds_accepted": 0, "angle_from_the_leaving_atom": 110}, {"atoms": "Si2–F4", "group": "F", "length_ang": 1.585, "bond_order": 0.66, "charge": -0.57, "hydrogen_bonds_accepted": 0, "angle_from_the_leaving_atom": 114}, {"atoms": "Si2–F7", "group": "F", "length_ang": 3.276, "bond_order": 0, "charge": -0.64, "hydrogen_bonds_accepted": 4, "angle_from_the_leaving_atom": 67}]}, {"point": "intermediate 1", "what": "an adduct", "molecules": "Si₂H₃OF₄⁻ + 6 H₂O", "free_energy_at_25_C_kJ_per_mol": {"ωB97M-V": -17.0, "PBE0-D3(BJ)": -15.8, "r²SCAN-D4": -19.3, "LC-ωPBE-D3(BJ)": -11.8, "ωB97M-V in C-PCM": -25.9}, "energy_without_thermal_terms_by_ωB97M-V_kJ_per_mol": -101.5, "centre": "Si2", "centre's_charge": 2.04, "centre's_neighbours": [{"atoms": "Si2–O5", "group": "O(Si), which leaves", "length_ang": 1.655, "bond_order": 0.68, "charge": -1.01, "hydrogen_bonds_accepted": 1}, {"atoms": "Si2–F1", "group": "F", "length_ang": 1.63, "bond_order": 0.61, "charge": -0.6, "hydrogen_bonds_accepted": 0, "angle_from_the_leaving_atom": 120}, {"atoms": "Si2–F3", "group": "F", "length_ang": 1.676, "bond_order": 0.54, "charge": -0.64, "hydrogen_bonds_accepted": 0, "angle_from_the_leaving_atom": 92}, {"atoms": "Si2–F4", "group": "F", "length_ang": 1.642, "bond_order": 0.58, "charge": -0.58, "hydrogen_bonds_accepted": 1, "angle_from_the_leaving_atom": 122}, {"atoms": "Si2–F7", "group": "F", "length_ang": 1.721, "bond_order": 0.49, "charge": -0.61, "hydrogen_bonds_accepted": 1, "angle_from_the_leaving_atom": 91}]}, {"point": "saddle 1", "what": "Between the two ends of its descents, Si2–O11 forms.", "unstable_mode_per_cm": "69i", "that_mode_mostly_changes": ["Si2–O11"], "free_energy_at_25_C_kJ_per_mol": {"ωB97M-V": -0.1, "PBE0-D3(BJ)": 6.7, "r²SCAN-D4": -0.9, "LC-ωPBE-D3(BJ)": 7.7, "ωB97M-V in C-PCM": -6.8}, "energy_without_thermal_terms_by_ωB97M-V_kJ_per_mol": -85.4, "centre": "Si2", "centre's_charge": 2.03, "centre's_neighbours": [{"atoms": "Si2–O5", "group": "O(Si), which leaves", "length_ang": 1.677, "bond_order": 0.65, "charge": -1.01, "hydrogen_bonds_accepted": 1}, {"atoms": "Si2–F1", "group": "F", "length_ang": 1.631, "bond_order": 0.59, "charge": -0.61, "hydrogen_bonds_accepted": 0, "angle_from_the_leaving_atom": 110}, {"atoms": "Si2–F3", "group": "F", "length_ang": 1.647, "bond_order": 0.59, "charge": -0.6, "hydrogen_bonds_accepted": 0, "angle_from_the_leaving_atom": 144}, {"atoms": "Si2–F4", "group": "F", "length_ang": 1.714, "bond_order": 0.49, "charge": -0.61, "hydrogen_bonds_accepted": 1, "angle_from_the_leaving_atom": 89}, {"atoms": "Si2–F7", "group": "F", "length_ang": 1.674, "bond_order": 0.54, "charge": -0.63, "hydrogen_bonds_accepted": 0, "angle_from_the_leaving_atom": 90}, {"atoms": "Si2–O11", "group": "OH₂", "length_ang": 3.014, "bond_order": 0.05, "charge": -0.76, "hydrogen_bonds_accepted": 1, "angle_from_the_leaving_atom": 78}]}, {"point": "intermediate 2", "what": "an adduct", "molecules": "Si₂H₅O₂F₄⁻ + 5 H₂O", "free_energy_at_25_C_kJ_per_mol": {"ωB97M-V": -23.9, "PBE0-D3(BJ)": -16.1, "r²SCAN-D4": -28.1, "LC-ωPBE-D3(BJ)": -17.0, "ωB97M-V in C-PCM": -32.0}, "energy_without_thermal_terms_by_ωB97M-V_kJ_per_mol": -119.7, "centre": "Si2", "centre's_charge": 1.97, "centre's_neighbours": [{"atoms": "Si2–O5", "group": "O(Si), which leaves", "length_ang": 1.741, "bond_order": 0.55, "charge": -1.02, "hydrogen_bonds_accepted": 1}, {"atoms": "Si2–F1", "group": "F", "length_ang": 1.721, "bond_order": 0.48, "charge": -0.61, "hydrogen_bonds_accepted": 1, "angle_from_the_leaving_atom": 90}, {"atoms": "Si2–F3", "group": "F", "length_ang": 1.695, "bond_order": 0.52, "charge": -0.65, "hydrogen_bonds_accepted": 0, "angle_from_the_leaving_atom": 174}, {"atoms": "Si2–F4", "group": "F", "length_ang": 1.704, "bond_order": 0.5, "charge": -0.64, "hydrogen_bonds_accepted": 0, "angle_from_the_leaving_atom": 91}, {"atoms": "Si2–F7", "group": "F", "length_ang": 1.688, "bond_order": 0.53, "charge": -0.64, "hydrogen_bonds_accepted": 0, "angle_from_the_leaving_atom": 94}, {"atoms": "Si2–O11", "group": "OH₂", "length_ang": 1.884, "bond_order": 0.41, "charge": -0.71, "hydrogen_bonds_accepted": 0, "angle_from_the_leaving_atom": 88}]}, {"point": "saddle 2", "what": "Between the two ends of its descents, H23 moves from O11 to O9.", "unstable_mode_per_cm": "422i", "that_mode_mostly_changes": ["O11–H23", "O9–H23"], "free_energy_at_25_C_kJ_per_mol": {"ωB97M-V": -4.5, "PBE0-D3(BJ)": -1.5, "r²SCAN-D4": -17.3, "LC-ωPBE-D3(BJ)": -1.5, "ωB97M-V in C-PCM": -8.7}, "energy_without_thermal_terms_by_ωB97M-V_kJ_per_mol": -90.4, "note": "By ωB97M-V, with the thermal terms, it lies under a neighbouring minimum, and so is no barrier from that side.", "centre": "Si2", "centre's_charge": 1.95, "centre's_neighbours": [{"atoms": "Si2–O5", "group": "O(Si), which leaves", "length_ang": 1.765, "bond_order": 0.53, "charge": -1.02, "hydrogen_bonds_accepted": 1}, {"atoms": "Si2–F1", "group": "F", "length_ang": 1.72, "bond_order": 0.47, "charge": -0.62, "hydrogen_bonds_accepted": 1, "angle_from_the_leaving_atom": 91}, {"atoms": "Si2–F3", "group": "F", "length_ang": 1.704, "bond_order": 0.5, "charge": -0.65, "hydrogen_bonds_accepted": 0, "angle_from_the_leaving_atom": 91}, {"atoms": "Si2–F4", "group": "F", "length_ang": 1.71, "bond_order": 0.51, "charge": -0.65, "hydrogen_bonds_accepted": 0, "angle_from_the_leaving_atom": 179}, {"atoms": "Si2–F7", "group": "F", "length_ang": 1.706, "bond_order": 0.51, "charge": -0.63, "hydrogen_bonds_accepted": 0, "angle_from_the_leaving_atom": 90}, {"atoms": "Si2–O11", "group": "OH", "length_ang": 1.826, "bond_order": 0.46, "charge": -0.77, "hydrogen_bonds_accepted": 2, "angle_from_the_leaving_atom": 91}], "other_changing_bonds": [{"atoms": "O9–H23", "length_ang": 1.168, "bond_order": 0.46}, {"atoms": "O11–H23", "length_ang": 1.252, "bond_order": 0.38}]}, {"point": "intermediate 3", "what": "an adduct", "molecules": "Si₂H₄O₂F₄²⁻ + H₃O⁺ + 4 H₂O", "free_energy_at_25_C_kJ_per_mol": {"ωB97M-V": -1.0, "PBE0-D3(BJ)": 1.4, "r²SCAN-D4": -13.9, "LC-ωPBE-D3(BJ)": 1.3, "ωB97M-V in C-PCM": -5.3}, "energy_without_thermal_terms_by_ωB97M-V_kJ_per_mol": -95.7, "centre": "Si2", "centre's_charge": 1.95, "centre's_neighbours": [{"atoms": "Si2–O5", "group": "O(Si), which leaves", "length_ang": 1.751, "bond_order": 0.54, "charge": -1.02, "hydrogen_bonds_accepted": 1}, {"atoms": "Si2–F1", "group": "F", "length_ang": 1.709, "bond_order": 0.5, "charge": -0.64, "hydrogen_bonds_accepted": 0, "angle_from_the_leaving_atom": 92}, {"atoms": "Si2–F3", "group": "F", "length_ang": 1.711, "bond_order": 0.51, "charge": -0.65, "hydrogen_bonds_accepted": 0, "angle_from_the_leaving_atom": 177}, {"atoms": "Si2–F4", "group": "F", "length_ang": 1.749, "bond_order": 0.45, "charge": -0.62, "hydrogen_bonds_accepted": 1, "angle_from_the_leaving_atom": 91}, {"atoms": "Si2–F7", "group": "F", "length_ang": 1.704, "bond_order": 0.5, "charge": -0.66, "hydrogen_bonds_accepted": 0, "angle_from_the_leaving_atom": 91}, {"atoms": "Si2–O11", "group": "OH", "length_ang": 1.811, "bond_order": 0.49, "charge": -0.8, "hydrogen_bonds_accepted": 2, "angle_from_the_leaving_atom": 89}]}, {"point": "saddle 3", "what": "Between the two ends of its descents, H23 moves from O9 to O5.", "unstable_mode_per_cm": "550i", "that_mode_mostly_changes": ["O9–H23", "O5–H23"], "free_energy_at_25_C_kJ_per_mol": {"ωB97M-V": -2.7, "PBE0-D3(BJ)": -0.9, "r²SCAN-D4": -14.5, "LC-ωPBE-D3(BJ)": -0.5, "ωB97M-V in C-PCM": -9.4}, "energy_without_thermal_terms_by_ωB97M-V_kJ_per_mol": -88.0, "note": "By ωB97M-V, with the thermal terms, it lies under a neighbouring minimum, and so is no barrier from that side.", "centre": "Si2", "centre's_charge": 1.96, "centre's_neighbours": [{"atoms": "Si2–O5", "group": "OH(Si), which leaves", "length_ang": 1.867, "bond_order": 0.42, "charge": -0.91, "hydrogen_bonds_accepted": 0}, {"atoms": "Si2–F1", "group": "F", "length_ang": 1.706, "bond_order": 0.49, "charge": -0.64, "hydrogen_bonds_accepted": 0, "angle_from_the_leaving_atom": 87}, {"atoms": "Si2–F3", "group": "F", "length_ang": 1.695, "bond_order": 0.52, "charge": -0.65, "hydrogen_bonds_accepted": 0, "angle_from_the_leaving_atom": 175}, {"atoms": "Si2–F4", "group": "F", "length_ang": 1.727, "bond_order": 0.48, "charge": -0.61, "hydrogen_bonds_accepted": 1, "angle_from_the_leaving_atom": 87}, {"atoms": "Si2–F7", "group": "F", "length_ang": 1.704, "bond_order": 0.49, "charge": -0.61, "hydrogen_bonds_accepted": 1, "angle_from_the_leaving_atom": 88}, {"atoms": "Si2–O11", "group": "OH", "length_ang": 1.743, "bond_order": 0.58, "charge": -0.9, "hydrogen_bonds_accepted": 1, "angle_from_the_leaving_atom": 91}], "other_changing_bonds": [{"atoms": "O5–H23", "length_ang": 1.188, "bond_order": 0.43}, {"atoms": "O9–H23", "length_ang": 1.23, "bond_order": 0.4}]}, {"point": "intermediate 4", "what": "an adduct", "molecules": "Si₂H₅O₂F₄⁻ + 5 H₂O", "free_energy_at_25_C_kJ_per_mol": {"ωB97M-V": -3.9, "PBE0-D3(BJ)": 1.5, "r²SCAN-D4": -9.8, "LC-ωPBE-D3(BJ)": 0.9, "ωB97M-V in C-PCM": -11.8}, "energy_without_thermal_terms_by_ωB97M-V_kJ_per_mol": -93.3, "centre": "Si2", "centre's_charge": 1.97, "centre's_neighbours": [{"atoms": "Si2–O5", "group": "OH(Si), which leaves", "length_ang": 1.925, "bond_order": 0.37, "charge": -0.85, "hydrogen_bonds_accepted": 0}, {"atoms": "Si2–F1", "group": "F", "length_ang": 1.7, "bond_order": 0.5, "charge": -0.63, "hydrogen_bonds_accepted": 0, "angle_from_the_leaving_atom": 86}, {"atoms": "Si2–F3", "group": "F", "length_ang": 1.684, "bond_order": 0.53, "charge": -0.64, "hydrogen_bonds_accepted": 0, "angle_from_the_leaving_atom": 175}, {"atoms": "Si2–F4", "group": "F", "length_ang": 1.718, "bond_order": 0.49, "charge": -0.61, "hydrogen_bonds_accepted": 1, "angle_from_the_leaving_atom": 85}, {"atoms": "Si2–F7", "group": "F", "length_ang": 1.697, "bond_order": 0.49, "charge": -0.61, "hydrogen_bonds_accepted": 1, "angle_from_the_leaving_atom": 87}, {"atoms": "Si2–O11", "group": "OH", "length_ang": 1.733, "bond_order": 0.59, "charge": -0.9, "hydrogen_bonds_accepted": 1, "angle_from_the_leaving_atom": 90}]}, {"point": "saddle 4", "what": "Between the two ends of its descents, Si2–O5 breaks.", "unstable_mode_per_cm": "50i", "that_mode_mostly_changes": ["Si2–O5"], "free_energy_at_25_C_kJ_per_mol": {"ωB97M-V": 6.8, "PBE0-D3(BJ)": 12.9, "r²SCAN-D4": 2.0, "LC-ωPBE-D3(BJ)": 17.6, "ωB97M-V in C-PCM": -2.3}, "energy_without_thermal_terms_by_ωB97M-V_kJ_per_mol": -84.3, "centre": "Si2", "centre's_charge": 2.02, "centre's_neighbours": [{"atoms": "Si2–O5", "group": "OH(Si), which leaves", "length_ang": 2.642, "bond_order": 0.1, "charge": -0.88, "hydrogen_bonds_accepted": 1}, {"atoms": "Si2–F1", "group": "F", "length_ang": 1.664, "bond_order": 0.56, "charge": -0.61, "hydrogen_bonds_accepted": 0, "angle_from_the_leaving_atom": 75}, {"atoms": "Si2–F3", "group": "F", "length_ang": 1.64, "bond_order": 0.58, "charge": -0.62, "hydrogen_bonds_accepted": 0, "angle_from_the_leaving_atom": 175}, {"atoms": "Si2–F4", "group": "F", "length_ang": 1.681, "bond_order": 0.53, "charge": -0.64, "hydrogen_bonds_accepted": 0, "angle_from_the_leaving_atom": 82}, {"atoms": "Si2–F7", "group": "F", "length_ang": 1.687, "bond_order": 0.52, "charge": -0.61, "hydrogen_bonds_accepted": 1, "angle_from_the_leaving_atom": 85}, {"atoms": "Si2–O11", "group": "OH", "length_ang": 1.694, "bond_order": 0.65, "charge": -0.88, "hydrogen_bonds_accepted": 1, "angle_from_the_leaving_atom": 80}]}, {"point": "the products' complex", "molecules": "SiHOF₄⁻ + SiH₄O + 5 H₂O", "free_energy_at_25_C_kJ_per_mol": {"ωB97M-V": -14.4, "PBE0-D3(BJ)": -15.7, "r²SCAN-D4": -20.6, "LC-ωPBE-D3(BJ)": -8.4, "ωB97M-V in C-PCM": -24.3}, "energy_without_thermal_terms_by_ωB97M-V_kJ_per_mol": -96.7, "centre": "Si2", "centre's_charge": 2.04, "centre's_neighbours": [{"atoms": "Si2–O5", "group": "OH(Si), which leaves", "length_ang": 4.224, "bond_order": 0, "charge": -0.92, "hydrogen_bonds_accepted": 1}, {"atoms": "Si2–F1", "group": "F", "length_ang": 1.638, "bond_order": 0.59, "charge": -0.6, "hydrogen_bonds_accepted": 0}, {"atoms": "Si2–F3", "group": "F", "length_ang": 1.637, "bond_order": 0.59, "charge": -0.6, "hydrogen_bonds_accepted": 0}, {"atoms": "Si2–F4", "group": "F", "length_ang": 1.684, "bond_order": 0.53, "charge": -0.65, "hydrogen_bonds_accepted": 0}, {"atoms": "Si2–F7", "group": "F", "length_ang": 1.724, "bond_order": 0.48, "charge": -0.62, "hydrogen_bonds_accepted": 1}, {"atoms": "Si2–O11", "group": "OH", "length_ang": 1.651, "bond_order": 0.73, "charge": -0.91, "hydrogen_bonds_accepted": 1}]}], "barrier": {"at_25_C_kJ_per_mol": {"ωB97M-V": 34.2, "PBE0-D3(BJ)": 35.5, "r²SCAN-D4": 30.1, "LC-ωPBE-D3(BJ)": 38.6, "ωB97M-V in C-PCM": 36.2}, "range_over_the_methods_kJ_per_mol": 8.5, "that_range_as_percent_of_ωB97M-V's_barrier": 25, "by_ωB97M-V_it_runs": "from the separate reactants to held point 1", "its_parts_by_ωB97M-V_kJ_per_mol": {"energy_in_a_vacuum": -78.1, "the_continuum": 41.1, "zero_point_energy": 10.1, "thermal_enthalpy": -3.0, "minus_T_times_entropy": 64.2}, "the_same_rise_by_the_structures'_B3LYP-D4_kJ_per_mol": 34.0}, "rates": [{"celsius": 25, "barrier_by_ωB97M-V_kJ_per_mol": 34.2, "log10_of_the_rate_per_second_with_1_mol_per_L_of_etchant": {"ωB97M-V": 6.8, "PBE0-D3(BJ)": 6.6, "r²SCAN-D4": 7.5, "LC-ωPBE-D3(BJ)": 6.0, "ωB97M-V in C-PCM": 6.5}, "log10_of_the_dilute_rate_constant_from_the_separate_reactants_by_ωB97M-V_L_per_mol_s": 6.8}, {"celsius": 80, "barrier_by_ωB97M-V_kJ_per_mol": 45.8, "log10_of_the_rate_per_second_with_1_mol_per_L_of_etchant": {"ωB97M-V": 6.1, "PBE0-D3(BJ)": 5.9, "r²SCAN-D4": 6.8, "LC-ωPBE-D3(BJ)": 5.4, "ωB97M-V in C-PCM": 5.8}}], "ways_into_side_wells": [{"from": "the reactants' complex", "to": "an adduct", "point": "held point 2", "what": "No lower saddle was found for this part, in which Si2–O13 forms and H28 moves from O13 to O8. In its place this is the structure relaxed with Si2–O13 held apart, from which DFT falls to the bonded side when it's let go.", "force_left_on_that_bond_eV_per_ang": 0.09, "free_energy_at_25_C_kJ_per_mol": {"ωB97M-V": 50.2, "PBE0-D3(BJ)": 49.9, "r²SCAN-D4": 44.7, "LC-ωPBE-D3(BJ)": 54.5, "ωB97M-V in C-PCM": 46.7}, "energy_without_thermal_terms_by_ωB97M-V_kJ_per_mol": -23.4, "centre": "Si2", "centre's_charge": 2.12, "centre's_neighbours": [{"atoms": "Si2–O5", "group": "O(Si), which leaves", "length_ang": 1.577, "bond_order": 0.81, "charge": -1.01, "hydrogen_bonds_accepted": 0}, {"atoms": "Si2–F1", "group": "F", "length_ang": 1.583, "bond_order": 0.66, "charge": -0.56, "hydrogen_bonds_accepted": 0, "angle_from_the_leaving_atom": 113}, {"atoms": "Si2–F3", "group": "F", "length_ang": 1.586, "bond_order": 0.66, "charge": -0.57, "hydrogen_bonds_accepted": 0, "angle_from_the_leaving_atom": 110}, {"atoms": "Si2–F4", "group": "F", "length_ang": 1.585, "bond_order": 0.66, "charge": -0.56, "hydrogen_bonds_accepted": 0, "angle_from_the_leaving_atom": 113}, {"atoms": "Si2–O13", "group": "OH₂", "length_ang": 3.367, "bond_order": 0, "charge": -0.83, "hydrogen_bonds_accepted": 0, "angle_from_the_leaving_atom": 73}]}, {"from": "intermediate 3", "to": "an adduct", "point": "saddle 5", "what": "Between the two ends of its descents, Si2–F7 breaks and H21 moves from O11 to F7.", "unstable_mode_per_cm": "89i", "that_mode_mostly_changes": ["Si2–F7", "O11–H21", "F7–H21"], "free_energy_at_25_C_kJ_per_mol": {"ωB97M-V": 30.8, "PBE0-D3(BJ)": 32.8, "r²SCAN-D4": 21.0, "LC-ωPBE-D3(BJ)": 34.8, "ωB97M-V in C-PCM": 26.6}, "energy_without_thermal_terms_by_ωB97M-V_kJ_per_mol": -50.7, "centre": "Si2", "centre's_charge": 1.97, "centre's_neighbours": [{"atoms": "Si2–O5", "group": "O(Si), which leaves", "length_ang": 1.689, "bond_order": 0.62, "charge": -1.03, "hydrogen_bonds_accepted": 0}, {"atoms": "Si2–F1", "group": "F", "length_ang": 1.649, "bond_order": 0.56, "charge": -0.62, "hydrogen_bonds_accepted": 0, "angle_from_the_leaving_atom": 101}, {"atoms": "Si2–F3", "group": "F", "length_ang": 1.709, "bond_order": 0.51, "charge": -0.6, "hydrogen_bonds_accepted": 1, "angle_from_the_leaving_atom": 90}, {"atoms": "Si2–F4", "group": "F", "length_ang": 1.683, "bond_order": 0.54, "charge": -0.63, "hydrogen_bonds_accepted": 0, "angle_from_the_leaving_atom": 161}, {"atoms": "Si2–F7", "group": "F", "length_ang": 2.585, "bond_order": 0.1, "charge": -0.58, "hydrogen_bonds_accepted": 2, "angle_from_the_leaving_atom": 84}, {"atoms": "Si2–O10", "group": "OH", "length_ang": 1.71, "bond_order": 0.63, "charge": -0.89, "hydrogen_bonds_accepted": 1, "angle_from_the_leaving_atom": 89}], "other_changing_bonds": [{"atoms": "F7–H21", "length_ang": 1.137, "bond_order": 0.41}, {"atoms": "O11–H21", "length_ang": 1.214, "bond_order": 0.42}]}], "net_reaction": {"about": "That bond's reaction with the neutral reagent, between separate molecules in the continuum with no explicit water, each at 1 mol/L but for water, which is pure. Against eight measured equilibria, ωB97M-V's net reactions are 28 kJ/mol (109%) too favourable for the four in which HF replaces a borate's OH, and 6 (47%) off on average for the rest. Against the NBS tables (Wagman et al., J. Phys. Chem. Ref. Data 11, Suppl. 2, 1982), ωB97M-V in SMD hydrates a lone HF 14 kJ/mol (43%) too weakly, and a water 4 kJ/mol (16%) too strongly, which by itself makes the side with HF too high.", "smiles": "F + F[Si](F)(F)O[SiH3] >> F[Si](F)(F)F + O[SiH3]", "free_energy_at_25_C_kJ_per_mol": {"ωB97M-V": -10.3, "PBE0-D3(BJ)": -9.0, "r²SCAN-D4": -14.7, "LC-ωPBE-D3(BJ)": -5.9, "CCSD(T)": -10.4, "ωB97M-V in C-PCM": -7.1}, "energy_without_thermal_terms_by_ωB97M-V_kJ_per_mol": -5.2}, "starts_in_the_search": 8322, "doubts": ["Some of these results are doubtful; see the notes after them."], "series": ["Si–OSiH₃, with OH or F on the centre, in which what changes is the number of F groups on the centre", "Si–OSiH₃, with F or OSiH₃ on the centre, in which what changes is the number of OSiH₃ groups on the centre", "SiF₃ bound to another Si through O, in which what changes is the group that leaves", "Si–OSiH₃, with F or CH₃ on the centre, in which what changes is the number of CH₃ groups on the centre", "SiF₃ bound to SiH₃ through a bridge, in which what changes is the bridge", "SiF₃–OSiH₃ with each etchant"], "structures_ang": {"the separate cluster": ["F -0.840 -1.371 2.127", "Si -1.008 -0.107 1.184", "F -0.867 1.173 2.108", "F -2.503 -0.129 0.655", "O 0.038 -0.112 0.014", "Si 1.081 0.096 -1.262", "H 1.416 1.532 -1.351", "H 0.395 -0.367 -2.486", "H 2.287 -0.714 -0.989"], "held point 1": ["F 2.209 0.853 2.175", "Si 1.173 -0.121 2.875", "F 1.572 -0.144 4.412", "F -0.246 0.582 2.812", "O 1.182 -1.583 2.294", "Si 1.156 -2.798 1.155", "F 0.381 -0.212 -0.303", "O -2.596 2.050 -0.161", "O -2.545 1.333 -2.903", "O 0.171 2.410 -0.164", "O 2.926 0.040 -1.031", "O -0.463 -0.556 -2.767", "O -2.101 -0.616 0.518", "H 1.527 -4.028 1.890", "H -0.205 -2.938 0.607", "H 2.156 -2.523 0.106", "H -1.651 2.325 -0.115", "H -2.562 1.111 0.133", "H -2.612 1.631 -1.968", "H -1.813 0.677 -2.890", "H 0.294 1.425 -0.185", "H 0.567 2.696 0.672", "H 2.986 0.961 -1.322", "H 1.987 -0.066 -0.740", "H 0.278 -0.335 -3.349", "H -0.109 -0.439 -1.846", "H -2.503 -1.214 -0.130", "H -1.158 -0.523 0.225"], "intermediate 1": ["F -3.578 -0.149 -1.620", "Si -2.149 0.096 -0.875", "F -1.604 1.020 -2.163", "F -2.001 1.405 0.106", "O -0.923 -0.998 -1.071", "Si -0.649 -2.538 -0.513", "F -2.749 -0.768 0.488", "O 1.180 0.478 2.192", "O 1.813 2.647 -1.556", "O 0.454 2.703 0.804", "O 2.670 -0.886 0.305", "O -1.357 -0.478 2.875", "O 1.578 -0.042 -2.061", "H -1.840 -3.387 -0.751", "H 0.497 -3.061 -1.290", "H -0.310 -2.535 0.926", "H 0.317 0.050 2.393", "H 1.643 -0.102 1.544", "H -1.329 -1.352 3.294", "H 1.335 3.222 -2.173", "H 0.758 1.912 1.323", "H 2.314 -0.626 -0.584", "H 1.315 2.715 -0.699", "H 2.685 -1.854 0.301", "H -0.453 2.466 0.544", "H -1.897 -0.607 2.071", "H 0.647 -0.267 -1.865", "H 1.635 0.938 -1.944"], "saddle 1": ["F 3.681 0.230 -1.486", "Si 2.402 0.338 -0.479", "F 2.900 1.236 0.810", "F 1.851 1.807 -1.171", "O 1.086 -0.450 -1.156", "Si 0.170 -0.124 -2.496", "F 2.775 -1.043 0.389", "O 0.361 -1.821 2.845", "O -0.142 -2.574 0.212", "O -2.132 1.190 0.535", "O 0.304 0.614 1.667", "O -2.571 -1.383 -0.196", "O -0.442 3.285 -0.414", "H -0.524 -1.386 -2.845", "H 1.031 0.288 -3.631", "H -0.839 0.925 -2.236", "H 0.331 -0.881 2.531", "H -0.394 -1.912 3.446", "H -1.711 -1.862 -0.064", "H 0.415 -1.898 -0.231", "H -2.840 1.424 1.153", "H 0.690 1.420 2.039", "H 0.020 -2.423 1.172", "H -0.584 0.876 1.325", "H -2.344 0.272 0.217", "H -2.804 -1.531 -1.125", "H 0.371 2.810 -0.664", "H -1.059 2.573 -0.149"], "intermediate 2": ["F -1.103 1.080 0.580", "Si -1.231 0.894 -1.126", "F -0.976 2.560 -1.302", "F -1.290 0.721 -2.820", "O -1.302 -0.833 -0.918", "Si -1.432 -2.018 -2.042", "F -2.906 1.096 -1.039", "O 0.963 1.531 2.213", "O 1.178 -1.282 2.290", "O -1.430 -1.852 1.604", "O 0.644 0.746 -1.226", "O 2.165 2.573 -0.027", "O 1.872 -1.401 -0.329", "H -2.689 -1.919 -2.830", "H -0.285 -2.043 -2.984", "H -1.452 -3.310 -1.309", "H 0.139 1.422 1.684", "H 0.708 2.045 2.995", "H 1.176 -0.307 2.403", "H 2.830 -1.284 -0.414", "H 0.228 -1.508 2.139", "H -2.074 -1.351 2.127", "H -1.425 -1.413 0.715", "H 1.178 1.502 -0.846", "H 1.910 3.496 -0.174", "H 1.838 2.355 0.878", "H 1.693 -1.398 0.650", "H 1.073 -0.102 -0.891"], "saddle 2": ["F 0.476 0.477 1.025", "Si -0.870 1.385 0.460", "F -2.281 2.179 -0.072", "F -1.527 1.308 2.037", "O -0.170 1.452 -1.159", "Si 0.420 2.772 -1.928", "F -0.113 2.860 0.861", "O 1.308 -0.687 -2.017", "O -0.526 -2.125 -0.850", "O 0.149 -3.290 1.431", "O -1.672 -0.214 0.091", "O -1.853 -1.738 2.458", "O 2.934 -0.271 0.216", "H -0.505 3.934 -1.887", "H 0.619 2.396 -3.354", "H 1.740 3.204 -1.397", "H 2.048 -0.636 -1.371", "H 0.752 0.095 -1.766", "H 0.261 -1.717 -1.335", "H -0.173 -2.617 -0.048", "H -0.514 -2.754 1.939", "H 1.015 -3.005 1.762", "H -1.086 -1.196 -0.416", "H -2.533 -0.101 -0.339", "H -1.656 -1.206 3.244", "H -1.862 -1.091 1.716", "H 3.525 0.492 0.137", "H 2.091 0.093 0.565"], "intermediate 3": ["F 3.121 0.472 -0.936", "Si 1.886 0.473 0.245", "F 2.922 1.253 1.360", "F 1.403 2.055 -0.324", "O 0.756 -0.294 -0.853", "Si 0.769 -0.393 -2.483", "F 2.409 -1.041 0.826", "O -0.099 -1.767 2.826", "O -0.568 -2.472 0.167", "O -1.734 1.090 0.773", "O 0.569 0.530 1.486", "O -2.862 -1.098 -0.020", "O -1.031 2.586 -1.235", "H 1.772 -1.372 -2.982", "H 1.031 0.910 -3.144", "H -0.573 -0.870 -2.912", "H 0.687 -2.161 3.234", "H 0.227 -0.939 2.391", "H -2.067 -1.702 -0.001", "H -0.424 -2.423 1.139", "H -1.598 1.703 -0.022", "H -0.734 0.825 1.089", "H -0.028 -1.718 -0.178", "H 0.802 1.140 2.201", "H -2.204 0.247 0.438", "H -3.128 -1.050 -0.952", "H -0.081 2.483 -0.985", "H -1.223 3.533 -1.150"], "saddle 3": ["F 2.955 0.583 -0.946", "Si 1.797 0.596 0.306", "F 2.835 1.442 1.344", "F 1.210 2.110 -0.283", "O 0.613 -0.206 -0.894", "Si 0.799 -0.264 -2.550", "F 0.552 0.578 1.470", "O 0.624 -2.745 1.869", "O -0.968 -1.816 -0.030", "O -1.920 1.741 1.331", "O 2.319 -0.961 0.890", "O -3.180 -0.568 0.737", "O -1.227 2.922 -1.093", "H 1.042 1.084 -3.104", "H -0.484 -0.789 -3.078", "H 1.888 -1.185 -2.951", "H 1.307 -2.077 1.564", "H 0.401 -2.491 2.777", "H -1.810 -1.379 0.297", "H -0.507 -2.228 0.757", "H -1.832 2.212 0.470", "H -1.027 1.359 1.462", "H -0.180 -0.968 -0.446", "H 3.004 -1.358 0.336", "H -2.797 0.314 0.998", "H -3.577 -0.926 1.545", "H -0.316 2.602 -0.910", "H -1.521 2.418 -1.868"], "intermediate 4": ["F 2.957 0.597 -0.957", "Si 1.841 0.624 0.325", "F 2.888 1.451 1.351", "F 1.241 2.121 -0.268", "O 0.609 -0.181 -0.917", "Si 0.818 -0.268 -2.584", "F 0.587 0.593 1.469", "O 0.645 -2.745 1.892", "O -1.036 -1.852 -0.042", "O -1.924 1.711 1.333", "O 2.329 -0.948 0.868", "O -3.287 -0.564 0.775", "O -1.222 2.896 -1.087", "H 1.079 1.081 -3.119", "H -0.466 -0.788 -3.110", "H 1.908 -1.202 -2.939", "H 1.308 -2.073 1.565", "H 0.437 -2.478 2.799", "H -1.868 -1.432 0.300", "H -0.566 -2.240 0.740", "H -1.831 2.178 0.470", "H -1.032 1.330 1.471", "H -0.102 -0.849 -0.513", "H 3.027 -1.338 0.324", "H -2.858 0.298 1.023", "H -3.672 -0.904 1.597", "H -0.306 2.595 -0.904", "H -1.505 2.389 -1.863"], "saddle 4": ["F 2.885 0.565 -1.294", "Si 2.049 1.071 0.052", "F 3.265 1.781 0.893", "F 1.585 2.435 -0.813", "O 0.218 -0.064 -1.478", "Si 0.647 -0.357 -3.055", "F 2.268 -0.477 0.686", "O 0.630 -2.380 1.888", "O -1.101 -1.984 -0.257", "O -0.730 -0.153 2.861", "O 0.692 1.232 1.053", "O -2.824 -0.186 0.994", "O -1.829 1.732 -0.792", "H 1.106 0.918 -3.645", "H -0.542 -0.842 -3.805", "H 1.709 -1.387 -3.159", "H 1.319 -1.825 1.474", "H 0.128 -1.729 2.427", "H -1.803 -1.437 0.172", "H -0.513 -2.248 0.489", "H -0.682 0.268 3.732", "H -0.147 0.386 2.262", "H -0.254 -0.817 -0.997", "H 0.157 2.010 0.842", "H -2.210 -0.112 1.758", "H -2.558 0.548 0.394", "H -1.084 1.175 -1.111", "H -2.383 1.882 -1.573"], "the products' complex": ["F 2.423 0.065 -0.283", "Si 2.119 1.135 0.919", "F 3.402 1.618 1.814", "F 2.381 2.410 -0.150", "O -0.284 -0.061 -2.344", "Si 1.022 0.102 -3.340", "F 1.934 -0.203 1.991", "O 0.627 -2.515 1.337", "O -1.257 -2.001 -0.636", "O -1.266 1.828 -0.784", "O 0.595 1.681 1.241", "O -2.770 -0.117 0.555", "O -1.202 0.334 2.757", "H 1.758 1.357 -3.055", "H 0.576 0.129 -4.758", "H 1.912 -1.069 -3.158", "H 0.189 -2.823 2.144", "H 1.090 -1.692 1.599", "H -2.308 -0.882 0.113", "H -0.570 -2.184 0.048", "H -0.625 0.716 -1.804", "H -0.568 1.903 -0.092", "H -0.825 -1.398 -1.284", "H 0.036 1.142 1.859", "H -1.948 1.264 -0.354", "H -3.714 -0.337 0.573", "H -0.889 -0.530 3.065", "H -1.840 0.127 2.031"], "held point 2": ["F 1.035 -0.189 -0.118", "Si 0.779 -1.571 0.609", "F 1.122 -2.704 -0.448", "F -0.775 -1.700 0.894", "O 1.662 -1.760 1.901", "Si 2.221 -1.355 3.417", "F -2.238 0.570 -1.288", "O -1.394 2.009 0.733", "O 0.309 -1.258 -3.383", "O -2.054 -1.903 -2.001", "O 0.701 3.137 -0.803", "O -0.298 1.441 -2.722", "O -0.184 0.759 2.840", "H 3.266 -2.351 3.739", "H 2.801 0.002 3.378", "H 1.111 -1.448 4.386", "H -0.645 2.474 0.300", "H -1.752 1.424 0.011", "H 0.222 -0.293 -3.231", "H -0.473 -1.620 -2.909", "H -2.158 -0.964 -1.669", "H -1.999 -2.450 -1.204", "H 0.430 2.550 -1.552", "H 1.567 2.804 -0.525", "H -0.654 1.913 -3.489", "H -1.099 1.126 -2.200", "H -0.841 0.180 3.254", "H -0.663 1.176 2.079"], "saddle 5": ["F -0.418 -1.602 -3.160", "Si -0.675 -0.489 -1.970", "F -1.421 -1.564 -0.871", "F -2.234 -0.050 -2.425", "O 0.764 -0.611 -1.093", "Si 1.451 -1.712 -0.103", "F -1.338 1.159 -0.093", "O -2.021 -2.541 1.637", "O 1.062 1.075 2.762", "O -0.074 0.939 -2.694", "O 0.512 2.460 0.546", "O 1.974 2.307 -1.655", "O -1.466 0.096 2.417", "H 2.892 -1.373 0.016", "H 0.859 -1.695 1.257", "H 1.335 -3.092 -0.645", "H -2.968 -2.738 1.690", "H -1.872 -2.270 0.708", "H 1.739 0.384 2.703", "H 0.194 0.596 2.724", "H -0.444 1.802 0.190", "H -0.740 1.444 -3.179", "H -1.524 0.462 1.507", "H 0.877 1.975 1.340", "H 2.738 1.714 -1.602", "H 1.259 1.772 -2.100", "H 1.183 2.412 -0.199", "H -1.646 -0.862 2.291"]}, "notes_on_the_results": {"doubts": ["The highest point of the climb is held point 1, and no saddle, so the barrier is only a rough one."]}, "run_times": ["search by a learned potential (OrbMol-v2) plus a model of solvation (28 atoms): 848 s on 32 vCPUs (AMD EPYC).", "convergence of saddles, with the descents to their ends, by B3LYP-D4 in C-PCM water, in PySCF, 7 runs (28 atoms): 326 to 1,209 s each on 8 vCPUs (AMD EPYC, Intel Xeon).", "relaxation of the lowest candidates by B3LYP-D4 in C-PCM water, in PySCF, 8 runs (28 atoms): 186 to 2,940 s each on 8 vCPUs (AMD EPYC, Intel Xeon).", "vibrations by B3LYP-D4 in C-PCM water, in PySCF, 14 runs (28 atoms): 451 to 1,264 s each on 32 vCPUs (AMD EPYC, Intel Xeon).", "def2-TZVPD single points in PySCF, in four functionals in SMD water, and in ωB97M-V also in C-PCM and a vacuum, 14 runs (28 atoms): 511 to 937 s each on 8 vCPUs (AMD EPYC, Intel Xeon).", "search by a learned potential (OrbMol-v2) plus a model of solvation, 4 runs (19 to 28 atoms): 278 to 1,329 s each on 16 vCPUs (AMD EPYC).", "relaxed scan of a bond by B3LYP-D4 in C-PCM water, in PySCF (28 atoms): 898 s on 8 vCPUs (Intel Xeon).", "search by a learned potential (OrbMol-v2) plus a model of solvation, 4 runs (2 to 9 atoms): 11 to 175 s each on 4 vCPUs (AMD EPYC, Intel Xeon).", "relaxation of the lowest candidates by B3LYP-D4 in C-PCM water, in PySCF, 5 runs (2 to 19 atoms): 12 to 289 s each on 4 vCPUs (AMD EPYC, Intel Xeon).", "vibrations by B3LYP-D4 in C-PCM water, in PySCF, 4 runs (2 to 9 atoms): 7 to 130 s each on 4 vCPUs (AMD EPYC).", "vibrations by B3LYP-D4 in C-PCM water, in PySCF (19 atoms): 385 s on 16 vCPUs (AMD EPYC).", "def2-TZVPD single points in PySCF, in four functionals in SMD water, and in ωB97M-V also in C-PCM and a vacuum, 5 runs (2 to 19 atoms): 11 to 246 s each on 4 vCPUs (AMD EPYC, Intel Xeon)."]}